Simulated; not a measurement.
{"formula": "ScRhPdAl", "space_group": "F-43m", "property": "Bader charges", "method": {"name": "r²SCAN, with Bader's analysis of the density", "program": "our DFT code", "known_error": "In our tests on over 100 crystals, our DFT code's and VASP's mean charges of an element differed by 0.01 e in the median, and by about 0.3 e at most, in perchlorates, where our DFT code's match a calculation with all the electrons."}, "notes": ["A Bader charge is not an oxidation state: in a salt it's usually smaller, and in an alloy it also counts how the atoms share the space.", "Our own script averages the atoms' charges, and gives any maximum of the density on a bond between two like atoms of a non-metal or metalloid to those atoms.", "Electrons between the atoms, as in an electride, count as an atom's unless the density has a maximum there."], "values": {"mean_charges_e": {"Sc": 1.61, "Rh": -1.69, "Pd": -1.38, "Al": 1.46}, "mean_basin_volumes_Å3": {"Sc": 9.5, "Rh": 22.5, "Pd": 20.9, "Al": 8.5}}, "structure": {"cell": {"a": 6.265}, "sites": [["Sc", "4a", 0, 0, 0], ["Rh", "4c", 0.25, 0.25, 0.25], ["Pd", "4d", 0.75, 0.75, 0.75], ["Al", "4b", 0.5, 0.5, 0.5]], "relaxed_in": "r²SCAN", "starting_structure": "a calculated one from the Alexandria database"}, "ground_state": {"method": "r²SCAN", "program": "our DFT code", "energy_above_hull_meV_per_atom": 46, "magnetic_order": "none"}, "run_times": {"this_property": ["Our DFT code, r²SCAN single point with Bader charges (4 atoms, 15×15×15 k-mesh): 14 s on 4 vCPUs (AMD EPYC)."]}}